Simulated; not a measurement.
{"formula": "GeTaF7", "space_group": "P2_1", "property": "spontaneous polarisation and its reversal", "method": {"name": "r²SCAN+rVV10, by the Berry phase along a path from a relaxed non-polar structure, at 0 K", "program": "The DFT code, with our own scripts for that structure, the path, the branch and the barrier", "known_error": "In our tests on 22 ferroelectric phases, the polarisation at 0 K was typically 28% from the one measured at finite temperature and usually too high, by half or more in all five with barriers under 5 meV per atom. At worst it was 6.6 times the measured one in SrBi₂Ta₂O₉ and 3.5 times in Sn₂P₂S₆, or 1.9 and 2.3 times other published values, which we took up only after seeing those misses. No measurement tests the barrier or the field."}, "notes": ["The polarisation is the change from the reference, a non-polar structure halfway to the reversed crystal, on the one branch that the Berry phase follows over 6 points of a path from there to the crystal, which are interpolated and not relaxed. It is the charge that this route carries, and one that moves other atoms, or turns whole molecules, can give another size or the opposite sign.", "The reference was relaxed with its symmetry held, and is given with its own axes, origin and order of sites.", "The shifts of the crystal's sites run from the reference to the crystal, and are measured from the mean of the F atoms.", "The reference is the top of the path. Another route could be easier.", "The ideal field comes from the path's steepest slope of the energy against the polarisation, with the whole crystal turning over at once. Real crystals switch at far lower fields, by moving the walls between domains, if they don't break down first.", "Of six far references that were found, DFT was given only the two that a learned potential, PET-OMat, chose after relaxing each itself. No value here is the potential's.", "References were sought only in the crystal's primitive cell. An antipolar order that needs a larger cell wasn't tried, and could lie far lower, even below the crystal.", "The values leave out spin–orbit coupling.", "The remaining notes are on the crystal's structure and ground state.", "The gap of a halide in r²SCAN+rVV10 is typically 25 to 35% too narrow, by our tests."], "caution": "Some of these results are doubtful; see the notes after them.", "values": {"spontaneous_polarisation_μC_per_cm2": 22.0, "switching_barrier_upper_bound_meV_per_atom": 4.6, "polar_well_depth_upper_bound_meV_per_atom": 4.6, "ideal_switching_field_upper_bound_MV_per_cm": 3.9, "its_components_along_the_axes_μC_per_cm2": {"b": 22.1}, "quanta_between_branches_μC_per_cm2": {"b": 50.2}, "shifts_along_the_polarisation_Å": {"Ge": 0.35, "Ta": 0.06, "F1": -0.03, "F2": -0.22, "F3": -0.07, "F4": 0.06, "F5": 0.11, "F6": 0.18, "F7": -0.03}, "reference_band_gap_eV": 4.87, "reference_energy_above_the_crystal_meV_per_atom": 4.6, "reference_structure": {"space_group": "P2_1/m", "cell": {"a": 4.964, "b": 7.149, "c": 6.554, "beta": 92.58}, "sites": [["Ge", "2e", 0.1206, 0.25, 0.1687], ["Ta", "2e", 0.5538, 0.25, 0.6975], ["F", "2e", 0.3775, 0.25, 0.3977], ["F", "2e", 0.4289, 0.25, 0.0021], ["F", "2e", 0.8414, 0.25, 0.5228], ["F", "4f", 0.2088, 0.5635, 0.1591], ["F", "4f", 0.3137, 0.0485, 0.6944]]}}, "structure": {"cell": {"a": 4.871, "b": 7.359, "c": 6.556, "beta": 93.13}, "sites": [["Ge", "2a", 0.0981, 0, 0.1735], ["Ta", "2a", 0.4568, 0.4606, 0.2991], ["F", "2a", 0.1553, 0.4478, 0.4634], ["F", "2a", 0.1969, 0.6088, 0.137], ["F", "2a", 0.2188, 0.2554, 0.1529], ["F", "2a", 0.306, 0.7593, 0.6815], ["F", "2a", 0.3282, 0.1691, 0.6996], ["F", "2a", 0.3783, 0.9759, 0.403], ["F", "2a", 0.3959, 0.9479, -0.0052]], "relaxed_in": "r²SCAN+rVV10", "starting_structure": "a guess, made by putting other elements into another crystal's structure, and relaxing or resizing it with learned potentials"}, "ground_state": {"method": "r²SCAN+rVV10", "program": "dft", "energy_above_hull_meV_per_atom": 0, "magnetic_order": "none"}, "notes_on_the_results": {"notes": ["The path has a gap at every point that was calculated.", "The search went on to far references, which take a large shear, or a shift of over 1.2 Å for some atom or 0.56 Å as a root mean square. Their paths' values are printed only for comparison, since a real crystal may well not switch by so long a route.", "A far one, in space group Cmcm, lies 106 meV per atom above the crystal. Its unrelaxed path's barrier is 106 meV per atom, and it carries 22.0 μC/cm².", "A far one, in space group P-1, lies 102 meV per atom above the crystal. Its unrelaxed path's barrier is 361 meV per atom, and it carries 3.1 μC/cm²."]}, "run_times": {"this_property": ["r²SCAN+rVV10 relaxation, 7 runs (18 atoms): from 4 s (48 k-points, 2 steps) to 49 s (40 k-points, 16 steps) on 16 vCPUs, summing to 2.2 min.", "r²SCAN+rVV10 single point with band energies, 4 runs: from 8 s (9 atoms, 72 k-points, bands at 275 k-points) to 10 s (18 atoms, 48 k-points, bands at 70 k-points) on 16 vCPUs (Intel Xeon), summing to 37 s.", "r²SCAN+rVV10 single point with band energies, 4 runs: from 14 s (18 atoms, 48 k-points, bands at 8 k-points) to 18 s (18 atoms, 48 k-points, bands at 10 k-points) on 4 vCPUs (Intel Xeon), summing to 63 s.", "r²SCAN+rVV10 single point with Berry-phase polarisation, 7 runs (18 atoms): from 17 s (100 k-points) to 41 s (80 k-points) on 4 vCPUs (Intel Xeon), summing to 3.6 min.", "r²SCAN+rVV10 single point with Berry-phase polarisation, 19 runs (18 atoms): from 9 s to 22 s (both of those: 80 k-points) on 16 vCPUs (Intel Xeon), summing to 4.3 min.", "The learned potential PET-OMat, screening of polarisation-switching paths (18 atoms, 6 paths): 35 s on 4 vCPUs (Intel Xeon).", "r²SCAN+rVV10 single point, 2 runs: 12 s (18 atoms, 192 k-points) and 13 s (9 atoms, 324 k-points) on 16 vCPUs (Intel Xeon).", "Together these used 2.4 vCPU-hours."]}}